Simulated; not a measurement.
{"material": "3 layers of GaS, stacked as AbbA BaaB AbbA", "series": ["3 layers of GaS: the stacking changes"], "method": "Plane-wave PAW DFT in VASP, with static nuclei and a dipole correction, for a free-standing stack. It's relaxed in r²SCAN+rVV10 at 480 eV and 12×12 k-points, and again in each of rev-vdW-DF2, optB86b-vdW and LDA, on that method's own lattice. The lattice is the lone layer's. HSE06-D3(BJ) gives single points on the r²SCAN+rVV10 structures, at 350 eV and 6×6 k-points. Levels are generalised Kohn–Sham ones, on the mesh and the lines of symmetry, or for HSE06 on its mesh and at the main method's edges and valleys. Spin–orbit coupling is left out unless it's named, and starts with spin were tried in r²SCAN+rVV10. Each layer's type of structure is assumed, and it may never have been made in that form. The stacking is chosen, and keeps its threefold symmetry. It needn't be the lowest. The FFT grids are set by hand, so that compared runs share them, and VASP warns wherever one is under its accurate size.", "definitions": "A stacking's letters are its planes' sites from the bottom, with capitals for the anions and a space between layers. Two layers are parallel if the sites run the same way from the first plane of each to its second. The binding energy is against the layers alone on the same lattice, per area of one interface, and a spacing is between the facing planes of atoms. The potential's step is the electrostatic potential in the vacuum above less that below, and so is positive where the dipole points up. An electron's vacuum level is that much higher below than above. The polarisation is the dipole per area, which is ε₀ times the step. The moved electrons are those that cross the middle of a gap as the layers are put together.", "known_errors": ["Against measurements, r²SCAN+rVV10's mean absolute error, as a share of their mean, is 16% for the steps of BN's and four dichalcogenides' parallel stacks of 2 to 6 layers (chiefly Wang et al., arXiv:2108.07659, and Cao et al., arXiv:2407.20303; 14 values, mostly too low; 18% in changes between like cases, with 13 of 16 the right way; mark met); 0.3% for hexagonal layers' lattice constants, against their bulk crystals' (11 values, mostly too high; 2.2% in changes between like cases, with 53 of 53 the right way; mark met); 1.6% for the distances between layers' middles, against their bulk crystals' (13 values, mostly too high; 3.4% in changes between like cases, with 67 of 67 the right way; mark met). The marks are our own, and were set beforehand.", "r²SCAN+rVV10's steps are 10% off measured ones in bilayers and 20% in thicker stacks, for BN and dichalcogenides. It puts MoS₂'s above those of WS₂, MoSe₂ and WSe₂, where the one study of all four puts it lowest.", "The LDA has no long-range dispersion. Its binding energies in an early sample of bilayers differ from r²SCAN+rVV10's by 34% (144 cases, mostly below, and 50% at worst).", "Band edges and gaps weren't checked against measurements. These methods' gaps, HSE06's included, are usually under a free layer's quasiparticle gap."], "layers": [{"layer": "GaS", "structure": "of GaSe's type", "r²SCAN+rVV10": {"own_lattice_constant_A": 3.576, "strain_percent": 0.0, "size_of_its_own_step_V": 0.0}}], "each_layer_against_the_one_below": ["antiparallel", "antiparallel"], "lattice_constant_A": {"r²SCAN+rVV10": 3.576, "rev-vdW-DF2": 3.6, "optB86b-vdW": 3.592, "LDA": 3.532}, "binding_energy_meV_per_A2": {"r²SCAN+rVV10": 15.52, "LDA": 8.46}, "spacings_from_the_bottom_A": {"r²SCAN+rVV10": [3.205, 3.205], "rev-vdW-DF2": [3.147, 3.147], "optB86b-vdW": [3.146, 3.146], "LDA": [3.055, 3.055]}, "potential's_step_mV": {"r²SCAN+rVV10": 0.0, "rev-vdW-DF2": 0.0, "optB86b-vdW": 0.0, "LDA": 0.0, "HSE06-D3(BJ)": 0.0}, "methods_agree_on_its_sign": "too small to tell", "polarisation_pC_per_m": {"r²SCAN+rVV10": 0.0, "rev-vdW-DF2": 0.0, "optB86b-vdW": 0.0, "LDA": 0.0, "HSE06-D3(BJ)": 0.0}, "rise_of_the_mean_potential_at_the_atoms_from_each_layer_to_the_next_mV": {"r²SCAN+rVV10": [6.5, -6.5], "rev-vdW-DF2": [7.7, -7.7], "rev-vdW-DF2 with spin–orbit coupling": [7.6, -7.6], "optB86b-vdW": [7.1, -7.1], "LDA": [6.1, -6.1], "HSE06": [7.2, -7.2]}, "electrons_moved_up_across_each_gap_1e12_per_cm2": {"r²SCAN+rVV10": [-0.03, 0.02]}, "gap_eV": {"r²SCAN+rVV10": 2.169, "rev-vdW-DF2": 1.865, "rev-vdW-DF2 with spin–orbit coupling": 1.864, "optB86b-vdW": 1.905, "LDA": 1.736, "HSE06": 2.636}, "valence_and_conduction_edges_against_the_vacuum_above_eV": {"r²SCAN+rVV10": [-6.055, -3.886], "rev-vdW-DF2": [-6.008, -4.143], "rev-vdW-DF2 with spin–orbit coupling": [-6.007, -4.143], "optB86b-vdW": [-5.984, -4.079], "LDA": [-5.922, -4.186], "HSE06": [-6.362, -3.726]}, "their_places": {"r²SCAN+rVV10": ["0.10 of the way from Γ to K, with 24%, 51% and 24% on the layers from the bottom", "M, with 24%, 53% and 24% on the layers from the bottom"], "rev-vdW-DF2 with spin–orbit coupling": ["0.13 of the way from Γ to K, with 24%, 51% and 24% on the layers from the bottom", "Γ, with 30%, 41% and 30% on the layers from the bottom"], "HSE06": ["0.12 of the way from Γ to M, with 24%, 52% and 24% on the layers from the bottom", "M, with 24%, 52% and 24% on the layers from the bottom"]}, "r²SCAN+rVV10_structure": {"cell_A": [[3.0972, -1.7882, 0.0], [3.0972, 1.7882, 0.0], [0.0, 0.0, 35.0]], "fractional_positions": {"S": "0.0000 0.0000 0.2117; 0.0000 0.0000 0.3429; 0.3333 0.3333 0.4345; 0.3333 0.3333 0.5655; 0.0000 0.0000 0.6571; 0.0000 0.0000 0.7883", "Ga": "0.3333 0.3333 0.2425; 0.3333 0.3333 0.3122; 0.0000 0.0000 0.4652; 0.0000 0.0000 0.5348; 0.3333 0.3333 0.6878; 0.3333 0.3333 0.7575"}}, "run_times": ["r²SCAN+rVV10 relaxation in VASP, 3 runs (4 atoms): 370 to 464 s each on 8 vCPUs (AMD EPYC).", "r²SCAN+rVV10 relaxation in VASP (12 atoms): 1,529 s on 16 vCPUs (Intel Xeon).", "r²SCAN+rVV10 single point and bands in VASP (12 atoms): 609 s on 32 vCPUs (AMD EPYC).", "rev-vdW-DF2 relaxation in VASP, 2 runs (4 atoms): 102 to 238 s each on 8 vCPUs (AMD EPYC, Intel Xeon).", "rev-vdW-DF2 relaxation in VASP (12 atoms): 980 s on 16 vCPUs (AMD EPYC).", "rev-vdW-DF2 single point and bands in VASP (12 atoms): 408 s on 16 vCPUs (AMD EPYC).", "rev-vdW-DF2 single point and bands with spin–orbit coupling in VASP (12 atoms): 1,217 s on 32 vCPUs (AMD EPYC).", "optB86b-vdW relaxation in VASP, 2 runs (4 atoms): 101 to 241 s each on 8 vCPUs (AMD EPYC).", "optB86b-vdW relaxation in VASP (12 atoms): 454 s on 16 vCPUs (Intel Xeon).", "optB86b-vdW single point and bands in VASP (12 atoms): 381 s on 16 vCPUs (AMD EPYC).", "LDA relaxation in VASP, 2 runs (4 atoms): 70 to 93 s each on 8 vCPUs (AMD EPYC, Intel Xeon).", "LDA relaxation in VASP (12 atoms): 523 s on 16 vCPUs (AMD EPYC).", "LDA single point and bands in VASP (12 atoms): 511 s on 16 vCPUs (AMD EPYC).", "r²SCAN+rVV10 single points with spin in VASP (12 atoms): 2,304 s on 16 vCPUs (Intel Xeon).", "r²SCAN+rVV10 single points of the layers, together and alone, in VASP (12 atoms): 1,200 s on 16 vCPUs (AMD EPYC).", "HSE06-D3(BJ) single point in VASP (12 atoms): 1,333 s on 32 vCPUs (AMD EPYC)."]}